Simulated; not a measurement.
{"formula": "Ca5(BO3)3F", "space_group": "Cm", "property": "an insulator's gap by GW with its levels iterated, and r²SCAN's screening held", "method": {"name": "evGW₀, starting from the crystal as relaxed in r²SCAN", "program": "VASP 6.6.1; our DFT code", "as_run": ["evGW₀, by VASP on top of our DFT code's G₀W₀, on the structure that r²SCAN relaxed in our DFT code, without spin–orbit coupling or phonons. The levels in G are iterated, while the orbitals and the screening stay r²SCAN's."], "by_quantity": ["band gap, least direct gap: evGW₀"], "in_general": "The quasiparticle levels are put back into the Green's function until they reproduce themselves, while the orbitals and the screening stay r²SCAN's. That suits s and p semiconductors, and fails where r²SCAN's bands are poor. Spin–orbit coupling and phonons are left out. On nine simple solids it missed measured gaps, with phonons' effect removed, by 0.1 eV on average and 0.4 at worst. Our DFT code calculates the first step and VASP the further cycles. Our own scripts extrapolate the first step in plane waves and k-points, add the cycles' change, and interpolate onto denser bands."}, "notes": ["evGW₀, by VASP on top of our DFT code's G₀W₀, on the structure that r²SCAN relaxed in our DFT code, without spin–orbit coupling or phonons. The levels in G are iterated, while the orbitals and the screening stay r²SCAN's."], "caution": "Some of these results are doubtful; see the notes after them.", "values": {"band_gap_by_evGW₀_in_eV": 7.7, "least_direct_gap_by_evGW₀_in_eV": 7.7}, "structure": {"cell": {"a": 8.122, "b": 16.041, "c": 3.534, "beta": 100.77}, "sites": [["Ca", "2a", 0, 0, 0], ["Ca", "4b", 0.112, 0.3824, 0.2933], ["Ca", "4b", 0.235, 0.1783, 0.6357], ["B", "2a", 0.3542, 0, 0.6758], ["B", "4b", 0.4194, 0.304, 0.0495], ["O", "2a", 0.1822, 0, 0.5869], ["O", "4b", 0.0569, 0.1453, 0.06], ["O", "4b", 0.2639, 0.3272, 0.8476], ["O", "4b", 0.4321, 0.2282, 0.2368], ["O", "4b", 0.4413, 0.0742, 0.7212], ["F", "2a", 0.7952, 0, 0.3928]], "relaxed_in": "r²SCAN", "starting_structure": "a measured one from the Crystallography Open Database"}, "notes_on_the_results": {"notes": ["Band gap by evGW₀: 7.70 eV, direct, at Γ. Other k-points, in another valley or along a flat band, lie so near an edge in energy that whether the gap is direct is too close to tell. Taken at face value, the valence band is 0.04 eV lower at a point near k = (0.33, 0, −0.2) than at Γ. Here k is in the reciprocal axes of the conventional cell.", "Between the two edge states r²SCAN gives a gap of 4.91 eV, one step of GW from it gives 7.32 and evGW₀ gives 7.70.", "One step keeps only the share Z of the correction, 0.80 at the top and 0.87 at the bottom, and iterating the levels restores part of the rest.", "Convergence: the first step is our DFT code's, extrapolated in its k-mesh and basis, with a remainder that is fitted to higher cutoffs in small cells. What the cycles add to it is VASP's, on 12 k-points with the screening cut off at 100 eV. The numerical error is about ±0.12 eV, its largest part from the first step's extrapolations."], "on_the_method": {"caveats": ["The numerical error is about ±0.12 eV, its largest part from the first step's extrapolations."], "uncertainty_of_the_calculation": {"band gap": "0.12 eV"}}}, "run_times": {"this_calculation": ["Our DFT code, G₀W₀@r²SCAN quasiparticle energies with their ground state, 4 runs (18 atoms): from 8 s (3 k-points, 574 bands, 100 eV screening cutoff) to 39 s (3 k-points, 1,148 bands, 165 eV screening cutoff) on 4 vCPUs (AMD EPYC), summing to 1.7 min.", "Our DFT code, G₀W₀@r²SCAN quasiparticle energies with their ground state, 2 runs (18 atoms): 24 s (24 k-points, 574 bands, 100 eV screening cutoff) and 49 s (3 k-points, 2,213 bands, 260 eV screening cutoff) on 16 vCPUs.", "Our DFT code, r²SCAN single point with band energies, 2 runs (18 atoms, 48 k-points): 13 s (bands at 10 k-points) and 16 s (bands at 2 k-points) on 4 vCPUs."]}}